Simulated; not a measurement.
{"property": "adsorption energy", "adsorbate": "TiCl4", "adsorbate_name": "titanium tetrachloride", "adsorbate_formula": "Cl4Ti", "surface": "bare IrO₂(110)", "series": ["Adsorption of the compounds MCl4 on bare IrO₂(110), changing the central atom M", "Adsorption of TiCl4 on the bare (110) faces of rutile oxides, changing the metal"], "definition": "The energy of the slab with one adsorbate, less those of the relaxed clean slab and the free adsorbate, so that a negative one means binding. It has no zero-point, thermal or spin–orbit term.", "method": "Plane-wave PAW DFT, with a dipole correction and Gaussian smearing of 0.2 eV, extrapolated to none. r²SCAN+rVV10 relaxed the slabs at a cutoff of 570 eV with a shifted 2×2 mesh, and their energies are single points with a Γ-centred 3×3 mesh. rev-vdW-DF2 and vdW-DF2 each relaxed the lowest structure and its references again, with no search of its own (so a looser form may be lower in it) and with the slab scaled to its own lattice, at 510 eV (570 for vdW-DF2). The free adsorbate is in a box, at Γ with 0.01 eV of smearing. The DFT code's cutoffs are the middle of a smooth edge, and its single points have its search for lower electronic states. The slab's runs have no spin, and that with the adsorbate was tested for a magnetic state.", "slab": "The slab was cut from the bulk crystal, with 3 trilayers. The lowest is held at the bulk's places. Its cell has 72 O and 36 Ir, and one adsorbate on one side, which is 0.83 per nm².", "search": "The learned potential PET-MAD with D3 and another learned potential proposed poses from 208 starts and 48 further moves. DFT took a few steps in 16 trials, and went on to relax 4. The search was for the whole molecule, and didn't look for its reactions, whose products may lie much lower. Starts were put in contact, so a barrier may lie between the gas and a structure here.", "known_errors": "Against 5 measured energies of small molecules on RuO₂, IrO₂ and TiN, r²SCAN+rVV10 failed our check. It missed them by 0.47 eV on average (41% of their mean), mostly binding too strongly. The other methods' errors in the energies were 31% in rev-vdW-DF2, 17% in vdW-DF2 and 36% in RPBE. None of those adsorbates had Cl or Ti. Against the RPA on its own structures, on Cu, Ru, Mo and TiN, r²SCAN+rVV10 bound molecules more strongly by 0.42 eV on average (44%, in 38 cases), and atoms and radicals by 0.45 eV (12%, in 17). rev-vdW-DF2 did so by 21% and 13%. In 70 random cases, two searches that were at least as thorough as this one differed by over 0.05 eV in five (by up to 1.2 eV, or about 50%), and in a sixth only one of them found a minimum with the molecule whole. So a lower structure is missed in a few per cent or more. In 25 cases, 1.3 to 2 times the area moved the energy by 0.02 eV on average (1%), and 0.19 at most. On ten metallic faces two more held layers moved CO's and O's energies by 0.06 eV on average (2%), and by 0.13 at most.", "notes": ["This thin slab shears by about 0.2 Å across its rows, which a thick one may not."], "doubts": ["Some of these results are doubtful; see the notes after them."], "adsorption_energy_eV": {"r²SCAN+rVV10": -2.19, "rev-vdW-DF2": -1.94, "vdW-DF2": -1.12}, "agreement": "The 3 functionals agree on the sign. They span 1.07 eV, or 49% of r²SCAN+rVV10's value.", "lower_product_from_another_start": {"about": "So in r²SCAN+rVV10 the whole adsorbate is at best metastable. The barrier to this wasn't calculated and may be high, and other products may lie lower.", "binding": "It is split into Cl3Ti (bonded to the surface's Ir and O) and Cl (bonded to the surface's Ir). Within the adsorbate 1 Ti–Cl bond opened.", "energy_from_the_same_zero_eV": {"r²SCAN+rVV10": -5.59, "rev-vdW-DF2": -4.88, "vdW-DF2": -3.86}}, "in_r²SCAN+rVV10": {"geometry": {"about": "A bond here is a distance within 0.4 Å of the sum of two covalent radii, or 0.3 Å with H.", "binding": "Its Ti is bonded to 1 Ir of the surface; 2 of its Cl are each bonded to 1 Ir of the surface.", "bonds_to_the_surface": {"adsorbate Ti (which had bonds to 4 Cl) to surface Ir (which had 5 O among its neighbours)": {"ang": [2.5], "bond_index_ICOBI": [0.89]}, "adsorbate Cl (which had bonds to 1 Ti) to surface Ir (which had 5 O among its neighbours)": {"ang": [2.37, 2.37], "bond_index_ICOBI": [0.48, 0.48]}}, "height_of_its_lowest_Cl_over_the_outermost_O_ang": 1.17, "its_most_changed_bonds_free_and_adsorbed_ang": {"Ti–Cl": [[2.172, 2.618], [2.172, 2.617], [2.172, 2.173], [2.172, 2.173]]}, "largest_move_in_the_slab_but_for_H_ang": {"Ir": 0.28}, "shortest_distance_to_its_periodic_images_ang": 7.63}, "parts_of_the_energy_eV": {"straining_the_slab": 1.22, "straining_the_adsorbate": 2.68, "joining_the_two_in_those_shapes": -6.09}, "rVV10's_term_within_the_whole_eV": -0.64, "bader_charges_e": {"net_on_the_adsorbate's_atoms": 0.01, "at_its_closest_bonds_before_and_after": {"adsorbate Ti (which had bonds to 4 Cl)": [2.03, 1.91], "adsorbate Cl (which had bonds to 1 Ti)": [-0.51, -0.47], "surface Ir (which had 5 O among its neighbours)": [1.64, 1.14]}}, "dipole_of_the_free_adsorbate_debye": 0.0, "work_function_clean_and_covered_eV": [6.08, 6.49], "d_band_centre_of_the_clean_site_from_the_fermi_level_eV": {"Ir": -1.92}, "vibrations": {"about": "Harmonic and unscaled. The slab is fixed but for atoms bonded to the adsorbate (unless 6.5 or more times as heavy as their partner), so some modes are partly the slab's. The zero-point change is with all of it fixed. The adsorbed list has only modes with over 12% of their kinetic energy on the adsorbate. Modes against the surface are rough, and those under 100 cm⁻¹ aren't listed.", "free_per_cm": [505, 502, 502, 384, 133, 133, 133, 113, 113], "adsorbed_per_cm": [500, 443, 301, 300, 219, 180, 180, 162, 156, 137, 131, 131, 102], "change_of_zero_point_energy_on_adsorption_eV": 0.02}, "other_relaxed_structures": [{"binding": "2 of its Cl are each bonded to 1 Ir of the surface.", "closest_bonds": ["adsorbate Cl (which had bonds to 1 Ti) to surface Ir (which had 5 O among its neighbours), 2.39 Å", "adsorbate Cl (which had bonds to 1 Ti) to surface Ir (which had 5 O among its neighbours), 2.40 Å"], "energy_from_the_same_zero_eV": -2.08}], "structure": {"about": "In Å, from the slab's nearest atom, with z along the outward normal.", "cell_ang": [[11.395, 0.0, 0.0], [-4.374, 10.522, 0.0], [0.0, 0.0, 30.0]], "adsorbate": ["Ti 2.58 -1.72 2.59", "Cl 3.57 -0.23 3.83", "Cl 1.59 -3.20 3.83", "Cl 4.75 -3.16 2.32", "Cl 0.41 -0.27 2.32"], "nearest_atoms_of_the_slab": ["Ir 0.00 0.00 0.00", "Ir 5.16 -3.44 0.00", "Ir 2.58 -1.72 0.10", "O 4.54 -1.55 -0.04", "O 1.98 0.16 -0.04", "O 0.61 -1.89 -0.04", "O 3.18 -3.60 -0.04", "O 4.35 0.94 1.14", "O 0.80 -4.39 1.14", "O -2.01 -0.11 0.02", "O -0.67 1.90 0.02", "O 7.17 -3.33 0.02", "O 5.82 -5.34 0.02", "O 6.97 -0.81 1.15", "O 1.73 2.68 1.15", "O -1.82 -2.63 1.15", "O 3.43 -6.13 1.15"]}}, "as_the_other_functionals_relaxed_it": {"rev-vdW-DF2": {"lattice_longer_by_percent": 0.6, "bond_from_its_Ti_to_Ir_ang": 2.51}, "vdW-DF2": {"lattice_longer_by_percent": 3.3, "bond_from_its_Ti_to_Ir_ang": 2.56}}, "orbital_levels_from_the_vacuum_eV": {"about": "An empty level within 1.2 eV of the vacuum is left out.", "r²SCAN+rVV10": {"free_adsorbate": {"highest_filled": -8.6, "lowest_empty": -4.53}}}, "notes_on_the_results": {"doubts": ["In rev-vdW-DF2 an atom of the slab far from the adsorbate moved by 0.6 Å, so that value may depend on the size of the cell, and compare two forms of the slab.", "It counts as whole, but has 2 Ti–Cl bonds stretched by over 18%, and so has gone part of the way to a reaction."]}, "runs_below": "They are those on the slab with its adsorbate, and any that ran out of memory. The references' had like inputs, and are left out with their warnings. The first steps were stopped after six on purpose, which the DFT code can call a failure.", "run_times": ["relaxations with a learned potential, and not DFT (113 atoms): 18 s on one shared H100.", "search for poses with the learned potential PET-MAD-S 1.6.0 and D3 (113 atoms): 1,027 s on 16 vCPUs (AMD EPYC).", "r²SCAN+rVV10 first steps from several poses in the DFT code, 5 runs (113 atoms): 392 to 1,721 s each on 8 vCPUs (AMD EPYC).", "r²SCAN+rVV10 relaxation, 3 runs (113 atoms): 219 to 455 s each on 8 vCPUs (AMD EPYC).", "r²SCAN+rVV10 forces at displaced structures, for vibrations, in the DFT code (113 atoms): 6,022 s on 8 vCPUs (AMD EPYC).", "r²SCAN+rVV10 single point (113 atoms): 1,510 s on 32 vCPUs (AMD EPYC).", "r²SCAN+rVV10 single point, 2 runs (113 atoms): 456 to 492 s each on 16 vCPUs (AMD EPYC).", "rev-vdW-DF2 relaxation, 2 runs (113 atoms): 283 to 360 s each on 8 vCPUs (AMD EPYC).", "rev-vdW-DF2 single point, 2 runs (113 atoms): 92 to 106 s each on 16 vCPUs (AMD EPYC).", "vdW-DF2 relaxation, 2 runs (113 atoms): 313 to 315 s each on 8 vCPUs (AMD EPYC).", "vdW-DF2 single point, 2 runs (113 atoms): 130 to 144 s each on 16 vCPUs (AMD EPYC)."]}